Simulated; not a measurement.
{"formula": "PdAu5Zn6", "space_group": "Cmmm", "property": "Bader charges", "method": {"name": "r²SCAN, with Bader's analysis of the density", "program": "our DFT code", "known_error": "In our tests on over 100 crystals, our DFT code's and VASP's mean charges of an element differed by 0.01 e in the median, and by about 0.3 e at most, in perchlorates, where our DFT code's match a calculation with all the electrons."}, "notes": ["Sites are numbered by element in the order of the structure's list, and are given only where an element's atoms differ by 0.05 e or more.", "A Bader charge is not an oxidation state: in a salt it's usually smaller, and in an alloy it also counts how the atoms share the space.", "Our own script averages the atoms' charges, and gives any maximum of the density on a bond between two like atoms of a non-metal or metalloid to those atoms.", "Electrons between the atoms, as in an electride, count as an atom's unless the density has a maximum there.", "The values leave out spin–orbit coupling."], "structure": {"cell": {"a": 4.442, "b": 13.359, "c": 6.201}, "sites": [["Pd", "2a", 0, 0, 0], ["Au", "2d", 0, 0, 0.5], ["Au", "4i", 0, 0.3362, 0], ["Au", "4j", 0, 0.3294, 0.5], ["Zn", "4l", 0, 0.5, 0.2479], ["Zn", "8n", 0, 0.163, 0.244]], "relaxed_in": "r²SCAN", "starting_structure": "a calculated one from the Alexandria database"}, "values": {"mean_charges_e": {"Pd": -0.45, "Au": -0.63, "Zn": 0.6}, "charges_of_unlike_sites_e": {"Au1": -0.67, "Au2": -0.65, "Au3": -0.6}, "mean_basin_volumes_Å3": {"Pd": 17.1, "Au": 19.8, "Zn": 11.3}}, "ground_state": {"method": "r²SCAN", "program": "our DFT code", "energy_above_hull_meV_per_atom": 7, "magnetic_order": "none"}, "run_times": {"this_property": ["Our DFT code, r²SCAN single point with Bader charges (12 atoms, 480 k-points): 35 s on 4 vCPUs (AMD EPYC)."]}}